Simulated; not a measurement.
{"formula": "Fe6GeSi", "space_group": "P4/mmm", "property": "Bader charges", "method": {"name": "r²SCAN, with Bader's analysis of the density", "program": "our DFT code", "known_error": "In our tests on over 100 crystals, our DFT code's and VASP's mean charges of an element differed by 0.01 e in the median, and by about 0.3 e at most, in perchlorates, where our DFT code's match a calculation with all the electrons."}, "notes": ["Sites are numbered by element in the order of the structure's list, and are given only where an element's atoms differ by 0.05 e or more.", "A Bader charge is not an oxidation state: in a salt it's usually smaller, and in an alloy it also counts how the atoms share the space.", "Our own script averages the atoms' charges, and gives any maximum of the density on a bond between two like atoms of a non-metal or metalloid to those atoms.", "Electrons between the atoms, as in an electride, count as an atom's unless the density has a maximum there.", "The remaining notes are on the crystal's structure and ground state.", "r²SCAN puts the magnetic metals Cr, Fe and Co too low in energy beside many of their compounds, so one that has been made can seem unstable, most of all where that element is among its competing phases.", "r²SCAN can give a metal moments that are too large, or that the real one lacks, and can choose the wrong order."], "caution": "The crystal's structure or ground state is in some doubt; see the notes after the results.", "values": {"mean_charges_e": {"Fe": 0.09, "Ge": -0.35, "Si": -0.19}, "charges_of_unlike_sites_e": {"Fe1": 0.18, "Fe2": 0.18, "Fe3": 0.04}, "mean_basin_volumes_Å3": {"Fe": 11.0, "Ge": 14.3, "Si": 13.0}}, "structure": {"cell": {"a": 4.167, "c": 5.363}, "sites": [["Fe", "1a", 0, 0, 0], ["Fe", "1d", 0.5, 0.5, 0.5], ["Fe", "4i", 0, 0.5, 0.2419], ["Ge", "1b", 0, 0, 0.5], ["Si", "1c", 0.5, 0.5, 0]], "relaxed_in": "r²SCAN", "starting_structure": "a calculated one from the Open Quantum Materials Database"}, "ground_state": {"method": "r²SCAN", "program": "our DFT code", "energy_above_hull_meV_per_atom": 40, "magnetic_order": "ferromagnetic"}, "notes_on_the_results": {"notes": ["The remaining notes are on the crystal's structure and ground state.", "Another structure of this formula, one built by analogy with a form of Ni₆GeSi, in space group P4/mmm too but with its atoms arranged differently, lies 32 meV per atom below the crystal."]}, "run_times": {"this_property": ["Our DFT code, r²SCAN single point with Bader charges (8 atoms, 972 k-points, spin-polarised): 70 s on 4 vCPUs (AMD EPYC)."]}}